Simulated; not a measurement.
{"formula": "SrMn2As2", "space_group": "P-3m1", "property": "relaxed structure and ground state", "method": {"name": "HSEsol", "program": "dft", "in_general": "The crystal is relaxed with density functional theory in a plane-wave PAW code, using HSEsol, a hybrid of PBEsol with a quarter of exact exchange at short range, with spin. DFT starts from a learned potential's guess (PET-MAD or PET-OMat) where that lies near the starting structure, and from the starting structure too where the guess goes far. A few collinear magnetic orders are tried wherever a moment survives, and the relaxation keeps the starting symmetry unless such an order lowers it. All this is at 0 K, for perfectly ordered crystals, without zero-point energy, spin–orbit coupling, a Hubbard U or long-range dispersion forces. Here r²SCAN relaxes each crystal first and searches its magnetic orders. HSEsol then relaxes it again on a coarser k-mesh, and its energy is corrected to the usual mesh by the change that r²SCAN shows between the two. In HSE06, where we tested it, that leaves an error of about 2 meV per atom in an insulator, and up to 20 in a metal. Where both functionals give a crystal no moments and a gap of over 0.15 eV, and r²SCAN shows that the coarser mesh displaces its structure, that is corrected in the same way.", "caveats": ["HSEsol keeps HSE06's screening length, which HSE06's authors chose partly by its agreement with 13 solids' measured band gaps, and this crystal may have been among them."]}, "structure": {"cell": {"a": 4.293, "c": 7.233}, "sites": [["Sr", "1a", 0, 0, 0], ["Mn", "2d", "1/3", "2/3", 0.3803], ["As", "2d", "1/3", "2/3", 0.7332]], "relaxed_in": "HSEsol", "starting_structure": "a calculated one from the Materials Project", "before_relaxation": {"space_group": "P-3m1", "cell": {"a": 4.076, "c": 7.351}, "sites": [["Sr", "1a", 0, 0, 0], ["Mn", "2d", "1/3", "2/3", 0.3877], ["As", "2d", "1/3", "2/3", 0.718]]}}, "values": {"volume_Å3_per_atom": 23.09, "density_g_per_cm3": 5.0, "formation_energy_eV_per_atom": -0.963, "band_gap_eV": 0.96, "least_direct_gap_eV": 1.93, "magnetic_order": "antiferromagnetic", "net_spin_moment_μB_per_formula_unit": 0.0, "largest_atomic_spin_moment_μB": 4.27}, "notes_on_the_results": {"notes": ["Relaxed SrMn₂As₂: space group P-3m1, 5 atoms in the primitive cell, 23.09 Å³ per atom, 5.00 g/cm³", "Neighbours: Sr has 6 As at 3.14 Å [SrAs₆ octahedron, angles 86 to 94°]. Mn has 4 As (1 at 2.55 and 3 at 2.61 Å) and 3 Mn at 3.02 Å [MnAs₄ tetrahedron]. As has 4 Mn (1 at 2.55 and 3 at 2.61 Å) and 3 Sr at 3.14 Å. The shortest Sr–Mn distance is 3.70 Å.", "Formation energy: −0.963 eV per atom, from fcc Sr (space group Fm-3m, ferromagnetic in the lowest state that our search found in HSEsol, unlike the real metal), antiferromagnetic δ-Mn (space group Im-3m, not its usual form) and black As (space group Cmce; HSEsol puts this form 19 meV per atom lower than grey As).", "Magnetism: antiferromagnetic, with no net moment. Spins are opposed in all of the Mn–Mn pairs at 3.02 Å and in none at 4.29 Å. The spins form alternating (001) layers, 1.7 to 5.5 Å apart. The moments within atomic spheres, whose radii are about 0.4 of each atom's shortest bond and so grow with it, are Mn ±4.27 μB. r²SCAN searched the magnetic orders from ten collinear starts, and its best with opposed spins was then relaxed in HSEsol, as were parallel spins. In HSEsol it lies 230 meV per Mn below them, give or take 50 on these k-meshes. So that difference isn't given as the energy between orders. In r²SCAN itself, the best order with opposed spins lies 305 meV per Mn below parallel spins. The parallel state has little or no gap there.", "r²SCAN had relaxed the crystal to 23.22 Å³ per atom.", "Band gap (HSEsol): 0.96 eV, indirect, from Γ to M. The least direct gap is 1.93 eV, at Γ. On this structure r²SCAN's gap is 0.43 eV, and its least direct gap is 1.36 eV."]}, "run_times": {"this_calculation": ["The learned potential PET-OMat, first guess at the structure, which DFT may not use (5 atoms): 8 s on 4 vCPUs (Intel Xeon).", "r²SCAN single point, 14 runs (spin-polarised): from 4 s (5 atoms, 75 k-points) to 11 s (5 atoms, 972 k-points) on 4 vCPUs (AMD EPYC), summing to 1.9 min.", "r²SCAN single point, 6 runs (spin-polarised, light settings): from 5 s (10 atoms, 160 k-points) to 13 s (10 atoms, 256 k-points) on 16 vCPUs, summing to 59 s.", "r²SCAN relaxation, 2 runs (5 atoms, spin-polarised): 5 s (375 k-points, 4 steps) and 6 s (405 k-points, 6 steps) on 16 vCPUs (AMD EPYC).", "r²SCAN relaxation (5 atoms, 196 k-points, spin-polarised, 6 steps): 12 s on 4 vCPUs (AMD EPYC).", "HSEsol single point, 5 runs (5 atoms, 75 k-points, spin-polarised): 16 to 49 s each on 16 vCPUs, summing to 2.4 min.", "HSEsol relaxation, 2 runs (5 atoms, 75 k-points, spin-polarised): 78 s (4 steps) and 1.9 min (5 steps) on 16 vCPUs (AMD EPYC).", "r²SCAN single point with band energies, 3 runs (5 atoms, 375 k-points, spin-polarised): from 9 s (bands at 21 k-points) to 21 s (bands at 142 k-points) on 4 vCPUs (AMD EPYC), summing to 41 s.", "HSEsol single point with band energies (5 atoms, 75 k-points, bands at 2 k-points, spin-polarised): 68 s on 16 vCPUs (Intel Xeon).", "Together these used 2.3 vCPU-hours."]}}